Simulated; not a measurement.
{"formula": "Pb3(IO3)2Cl4", "space_group": "C2/c", "property": "refractive index and optical absorption", "method": {"name": "r²SCAN by independent particles, moved to HSE06's gap, without excitons, local fields, phonons or spin–orbit coupling", "program": "dft", "known_error": "In our tests on 54 crystals with direct gaps over 1.2 eV, it missed the refractive index measured below the gap by 3% on average, while Abbe numbers were about a quarter too high, and absorption near the edge was often only half the measured."}, "notes": ["If p, d or f levels of Pb and I form a band edge, spin–orbit coupling mixes them, which can brighten a weak or forbidden transition, though not one that parity forbids.", "The onsets share the error of HSE06's gap. In our tests on ten halides of Tl or Pb, HSE06 without spin–orbit coupling missed the measured gap by 0.3 eV on average, either way.", "In our tests on five halides of Tl or Pb, HSE06's gap with the coupling was 0.4 to 1.0 eV narrower than the measured one.", "Coordinates of k are in the reciprocal axes of the conventional cell.", "The remaining notes are on the crystal's structure and ground state.", "The gap in r²SCAN is typically 20 to 30% too narrow, by our tests.", "With spin–orbit coupling a gap in r²SCAN is usually too narrow, so it needn't be nearer the real one than the gap without."], "caution": "Some of these results are doubtful; see the notes after them.", "values": {"refractive_index_at_long_wavelengths": 2.12, "electronic_permittivity": 4.5, "refractive_index_at_589_nm": 2.19, "refractive_index_at_589_nm_by_polarisation": {"at 12° from c": 2.16, "along b": 2.18, "at 40° from a": 2.24}, "birefringence_at_long_wavelengths": 0.072, "birefringence_at_589_nm": 0.078, "abbe_number": 22, "onset_of_direct_absorption_at_1_per_μm_eV": 4.5, "onset_above_band_gap_eV": 0.12, "onset_of_direct_absorption_at_10_per_μm_eV": 4.68, "direct_absorption_at_589_nm_per_μm": 0, "efficiency_of_an_ideal_solar_cell_0.5_μm_thick_by_direct_absorption_percent": 0.0}, "structure": {"cell": {"a": 15.474, "b": 7.454, "c": 12.037, "beta": 118.14}, "sites": [["Pb", "4e", 0, 0.174, 0.25], ["Pb", "8f", 0.1972, 0.1423, 0.6765], ["I", "8f", 0.0529, 0.2827, 0.9722], ["Cl", "8f", 0.1227, 0.4551, 0.7681], ["Cl", "8f", 0.2055, 0.0469, 0.3931], ["O", "8f", 0.0054, 0.0856, 0.6223], ["O", "8f", 0.0393, 0.3166, 0.4765], ["O", "8f", 0.1494, 0.1827, 0.1147]], "relaxed_in": "r²SCAN", "starting_structure": "a calculated one from the Materials Project"}, "ground_state": {"method": "r²SCAN", "program": "dft", "energy_above_hull_meV_per_atom": 0, "magnetic_order": "none"}, "notes_on_the_results": {"notes": ["Every transition is moved up by 0.68 eV, which makes the least direct gap 4.42 eV, as in HSE06. The band gap in HSE06 is 4.39 eV, and without phonons nothing is absorbed between the two.", "The transition across r²SCAN's least direct gap, at a point near k = (1, 0.09, 0), is forbidden or nearly so: its Kane energy 2|p|²/m is under 0.01 eV. The first transition at that point whose mean Kane energy is 1 eV or more lies 0.25 eV higher.", "The polarisations' onsets lie close together: their spread, from where one reaches 1 per μm to where all do, is 0.03 eV.", "Up to 11 eV, the mean ε₂, smoothed by 0.1 eV, has a peak of 7.2 at 6.2 eV.", "Spin–orbit coupling, which is left out, narrows the least direct gap by 0.34 eV, and may move the onsets by as much.", "The remaining notes are on the crystal's structure and ground state.", "The ground state's band edges weren't searched for again with spin–orbit coupling, so its gap with that may be too wide."]}, "run_times": {"this_property": ["HSE06 single point with band energies (30 atoms, 12 k-points, bands at 9 k-points): 52 s on 16 vCPUs (AMD EPYC).", "r²SCAN single point with independent-particle optics (30 atoms, 30 k-points, 257 bands, k·p interpolation between the k-points): 48 s on 16 vCPUs (AMD EPYC).", "r²SCAN single point with independent-particle optics (30 atoms, 30 k-points, 1 k-point for the optics, 62 empty bands): 18 s on 16 vCPUs (AMD EPYC).", "Together these used 31 vCPU-minutes."]}}